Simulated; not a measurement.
{"formula": "NbV2Ru3", "space_group": "P4/mmm", "property": "orbital make-up of the electronic states", "method": {"name": "r²SCAN, with Löwdin's projections of the states", "program": "our DFT code", "known_error": "In our tests on 61 crystals, our DFT code and VASP agreed within 0.05 eV on a centre and 1 point on a share nine times in ten, but another choice of orbitals often changes a share by 10 to 60% of itself, and typically moves a centre by 0.1 eV, or by 0.3 for an early metal's d and 0.7 for a metal's p."}, "notes": ["Our DFT code projects the states on free atoms' orbitals, made orthogonal by Löwdin's method, and our own script averages over energy, so counts and shares are approximate.", "A shell's centre is the mean energy of the middle 80% of its filled states, over all its element's atoms, and its marks are the means around their 10% and 90% points. Its count includes its share of the bonds, so a formally empty shell has one too.", "Energies are from the Fermi level, and states are counted down to −12 eV, or −17 for Nb 4d and V 3d. A shell may have gaps between its marks, so its centre is a mean and needn't be a level. Weight in a distant band can pull a mark far out, and the centre too.", "Densities of states are of both spins, and are converged to about 5%, except beside narrow peaks and in dips. Those at the Fermi level are averaged over about 0.1 eV, so beside a steep edge they take in its tail.", "The rest of the states lies in shells that aren't named, such as most elements' outer s, or in no orbital, as between the atoms. Most metals' empty p shells aren't projected on, so their neighbours' counts and shares take in part of that weight."], "values": {"filled_shells": {"Nb 4d": {"electrons_per_atom": 4.2, "centre_eV": -2.27, "lower_mark_eV": -4.6, "upper_mark_eV": -0.5}, "V 3d": {"electrons_per_atom": 3.8, "centre_eV": -3.04, "lower_mark_eV": -5.1, "upper_mark_eV": -0.8}, "Ru 4d": {"electrons_per_atom": 7.3, "centre_eV": -3.32, "lower_mark_eV": -5.1, "upper_mark_eV": -1.3}}, "states_at_the_fermi_level_per_eV_per_atom": 0.7, "mean_states_per_eV_per_atom_in_ranges_from_the_fermi_level": {"−1.5 to 0 eV": 0.71, "−0.3 to 0 eV": 0.53, "0 to 0.3 eV": 0.97, "0 to 1.5 eV": 1.52}, "shares_at_the_fermi_level_percent": {"V 3d": 49, "Ru 4d": 31, "Nb 4d": 12, "the rest": 8}, "states_at_the_fermi_level_per_eV_per_atom_of_its_element": {"Nb 4d": 0.52, "V 3d": 1.02, "Ru 4d": 0.44}}, "structure": {"cell": {"a": 2.935, "c": 9.904}, "sites": [["Nb", "1a", 0, 0, 0], ["V", "2g", 0, 0, 0.3408], ["Ru", "1d", 0.5, 0.5, 0.5], ["Ru", "2h", 0.5, 0.5, 0.2026]], "relaxed_in": "r²SCAN", "starting_structure": "a calculated one from the Open Quantum Materials Database"}, "ground_state": {"method": "r²SCAN", "program": "our DFT code", "energy_above_hull_meV_per_atom": 12, "magnetic_order": "none"}, "notes_on_the_results": {"notes": ["Within 1.5 eV of the Fermi level the density of states, per eV and atom and averaged over about 0.1 eV, is highest (2.05) at +1.30 eV. Within 1.5 eV of the Fermi level it is lowest (0.49) at −0.15 eV."]}, "run_times": {"this_property": ["Our DFT code, r²SCAN single point with density of states (6 atoms, 576 k-points, 3,388-point k-mesh for the density of states): 36 s on 4 vCPUs (AMD EPYC)."]}}